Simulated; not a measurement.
{"formula": "Ti5Al2Sb", "space_group": "I4/mcm", "property": "Bader charges", "method": {"name": "r²SCAN, with Bader's analysis of an all-electron density by linearised augmented plane waves (LAPW), on the structure that was relaxed by PAW", "program": "The DFT code, after a first analysis in the DFT code", "known_error": "LAPW is used since a first analysis by PAW showed a very flat density between the atoms. There a small change of the density can create, remove or multiply the electrons outside the atoms, and the DFT code warns that even a small error or strain can change an atom's charge by over 1 e. We give no figure for LAPW's own error, and these values are for one functional, one volume and one k-mesh, and for its default basis. A larger basis can still change or remove a faint maximum."}, "notes": ["Sites are numbered by element in the order of the structure's list, and are given only where an element's atoms differ by 0.05 e or more.", "A Bader charge is not an oxidation state: in a salt it's usually smaller, and in an alloy it also counts how the atoms share the space.", "Our own script averages the atoms' charges, and gives any maximum of the density on a bond between two like atoms of a non-metal or metalloid to those atoms.", "Electrons between the atoms, as in an electride, count as an atom's unless the density has a maximum there.", "The values leave out spin–orbit coupling."], "caution": "The crystal's structure or ground state is in some doubt; see the notes after the results.", "structure": {"cell": {"a": 6.925, "c": 11.612}, "sites": [["Ti", "4c", 0, 0, 0], ["Ti", "16l", 0.1596, 0.6596, 0.1541], ["Al", "8h", 0.3659, 0.8659, 0], ["Sb", "4a", 0, 0, 0.25]], "relaxed_in": "r²SCAN", "starting_structure": "a calculated one from the Alexandria database"}, "values": {"mean_charges_e": {"Ti": 0.83, "Al": -1.16, "Sb": -1.82}, "charges_of_unlike_sites_e": {"Ti1": 0.88, "Ti2": 0.81}, "mean_basin_volumes_Å3": {"Ti": 13.7, "Al": 20.9, "Sb": 29.0}}, "ground_state": {"method": "r²SCAN", "program": "dft", "energy_above_hull_meV_per_atom": 75, "magnetic_order": "antiferromagnetic", "kind_of_order_is_decided_in_this_method": false}, "notes_on_the_results": {"notes": ["LAPW finds no maxima of the density that belong to no atom, but a small change of the density could create some.", "A run by PAW on the same build, with a cutoff of 700 eV, has 0.01 electrons per formula unit outside the atoms, and the same charges within 0.01 e.", "The LAPW run was spin-polarised, and its cell of 32 atoms ended with an absolute magnetisation of 12.88 μB, for the first analysis's 12.43.", "The remaining notes are on the crystal's structure and ground state.", "DFT often gives a metal weak moments that the real one lacks, so this one's may not be real."]}, "run_times": {"this_property": ["r²SCAN single point with Bader charges (32 atoms, 150 k-points, spin-polarised): 2.2 min on 16 vCPUs (AMD EPYC).", "r²SCAN all-electron LAPW single point with Bader charges (32 atoms, 150 k-points, spin-polarised): 7.5 min on 16 vCPUs (Intel Xeon).", "r²SCAN single point with Bader charges (32 atoms, 150 k-points, spin-polarised, 700 eV cutoff): 6.0 min on 4 vCPUs (Intel Xeon).", "Together these used 3.0 vCPU-hours."]}}